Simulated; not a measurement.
{"formula": "YSc2N3", "space_group": "P-3m1", "property": "point defect", "of": {"defect": "Zr on Sc's site"}, "method": {"name": "r²SCAN supercell at one k-point, searched from several starting structures in PBEsol, relaxed in VASP, given its energies by single points in our DFT code, corrected for its size, and set against HSE06's band edges", "program": "VASP 6.6.1 for the supercells' structures, with our DFT code for their energies, our DFT code for the band edges and the permittivity, and pydefect 0.10.1 for the correction", "known_error": "Twenty donors' levels were 0.15 eV from measured ones on average, but the seven deeper than 0.1 eV were 0.4 off and the worst 1.4; formation energies were 0.5 eV off for Schottky and Frenkel pairs, nearly all in halides, and a like calculation of neutral oxygen vacancies was 0.8 eV off. All those tests but the oxygen vacancies' had VASP's energies for the supercells, and not our DFT code's. The cells weren't relaxed again in our DFT code, which would usually change the energies only slightly."}, "notes": ["Charges from +1 to −1 were calculated, in a supercell of 54 atoms whose images lie 9.8 Å apart. There, at one mean-value k-point, away from Γ, VASP relaxed nine defect structures with PBEsol, and then, with r²SCAN, the best at each charge that the defect held. A relaxation stops, often at its first step in the second functional, once it is predicted to gain under 4 meV more in the first or 8 meV in the second, and that gain is counted. One that runs out of steps may have up to 50 meV left. The size correction (after Kumagai and Oba) uses a static permittivity of 59.", "Only the nearest neighbours are listed, so longer bonds may be left out."], "caution": "Some of these results are doubtful; see the notes after them.", "structure": {"cell": {"a": 3.278, "c": 8.029}, "sites": [["Y", "1a", 0, 0, 0], ["Sc", "2d", "1/3", "2/3", 0.3404], ["N", "1b", 0, 0, 0.5], ["N", "2d", "1/3", "2/3", 0.8198]], "relaxed_in": "r²SCAN", "starting_structure": "a calculated one from the Open Quantum Materials Database"}, "values": {"host_band_gap_eV": 0.91, "stable_charges": [1, 0], "further_charges_may_be_stable": true, "transition_levels": [{"charges": "+1/0", "above_valence_band_eV": 0.91, "below_conduction_band_eV": 0.0, "kind": "shallow donor"}], "formation_energy_with_fermi_level_at_valence_band_top_eV": {"+1": -1.45, "0": -0.54}, "formation_energy_with_fermi_level_in_mid_gap_eV": -1.0, "growth_for_these_energies": {"favours_the_defect": "most", "chemical_potentials_from_elements_at_0_K_eV": {"Zr": -3.31, "Sc": -3.33}, "in_equilibrium_with": ["the phases into which the crystal would decompose, in its place", "solid ScN from the Materials Project", "solid Sc₅ZrN₆ from Alexandria"]}}, "ground_state": {"method": "r²SCAN", "program": "our DFT code", "energy_above_hull_meV_per_atom": 54, "magnetic_order": "none"}, "notes_on_the_results": {"notes": ["Its formation energy is below zero at every Fermi level, so either the crystal takes up this defect in bulk, or a competing phase that would limit it isn't listed.", "Aligned by the mean electrostatic potential, HSE06's valence-band top lies 0.42 eV below r²SCAN's, and its conduction-band bottom 0.13 eV above r²SCAN's, whose gap is 0.36 eV with the supercell's settings. Unless it is said below, a deep level stays put while those edges move, so its depth changes by that edge's shift.", "The formation energies and levels are from single points in our DFT code with r²SCAN, at the same k-point, on the structures that VASP relaxed: the perfect cell's and the defect's at a charge of +1. The elements' energies are our DFT code's too, as the chemical potentials are. The structures, the spins, the orbitals that decide which states count and the band masses are VASP's. So are r²SCAN's own gap and band edges above.", "The level (+1/0) is shallow: no deeper state of its electron was found by a search that began in PBEsol, and a hydrogen-like model with a calculated band mass of 0.24 free-electron masses binds it by under 0.01 eV.", "At a charge of +1, it has 6 N at 2.26 Å, where Sc had 6 N at 2.29 Å.", "These energies put the crystal 54 meV per atom above its competing phases of other formulas, so it is taken as level with them, which narrows the chemical potentials' range or fixes them.", "Where Zr has a partly filled d or f shell, its levels are less sure, since r²SCAN misplaces such a shell. At a charge of −1 the extra electrons spread widely from each of the search's usual starting structures that settled in PBEsol, whose conduction band lies too low. So three distorted starting structures were relaxed again at a k-point where that band lies 0.16 eV higher. None gave a settled structure with those electrons localised in the gap. A DX centre isn't ruled out.", "N₂ is taken as no richer than at 1000 K and 1 bar, and all else is at 0 K. No growth is in equilibrium with so unstable a crystal. Its own atoms' chemical potentials are on average 0.05 eV higher than those that are used, and one element's may be many times that, which would shift the formation energies, but not the levels.", "The remaining notes are on the crystal's structure and ground state.", "In r²SCAN, a gap as narrow as this crystal's is often half the real one, or less."]}, "run_times": {"this_property": ["Our DFT code, r²SCAN single point, 3 runs: from 7 s (6 atoms, 144 k-points) to 33 s (54 atoms, 1 k-point) on 4 vCPUs (Intel Xeon), summing to 61 s.", "Our DFT code, HSE06 single point with band energies (6 atoms, 243 k-points, bands at 1 k-point): 19 s on 16 vCPUs (AMD EPYC).", "Our DFT code, r²SCAN single point with band energies (6 atoms, 243 k-points, bands at 4 k-points): 4 s on 4 vCPUs (Intel Xeon 6975P-C).", "Our DFT code, r²SCAN DFPT Γ-point phonons, permittivity and Born charges with their ground state (6 atoms, 400 k-points, 1,176-point k-mesh for the density and further k-points of its own for the field's response): 26 s on 16 vCPUs (AMD EPYC).", "pydefect, finite-size charge corrections, 8 runs: 2 s each on 4 vCPUs (Intel Xeon), summing to 16 s.", "Its runs, timed or not, include those on the perfect crystal, and any on an element, but not those behind its hull of competing phases."]}}